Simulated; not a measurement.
{"property": "migration barrier of a dopant or an impurity", "host": "GaAs", "host_structure": "zinc-blende", "guest": "Mg", "defect": "interstitial Mg", "charge": 2, "unpaired_electrons": 0, "choice_of_charge": "Only this charge was tried. It needn't be the stable one at a given Fermi level.", "definition": "The highest point of the lowest path that was found on which the guest can travel without end in at least one direction, counted from the defect's lowest form (a form is a relaxed local minimum), at a fixed charge and spin. As for diffusion in equilibrium, the path needn't pass through that form, though a guest that starts there has to get out of it first. The guest may take a host atom's site while that atom stays beside it (within 3.3 Å for the lowest form, unless the path has a lower one, and about 4.7 Å on the way, or 0.3 Å more in the larger cell). It leaves out the energy to form the defect, and any trapping at others.", "method": "Plane-wave PAW DFT in our DFT code, on the host's r²SCAN lattice, with the supercell fixed and all atoms free. Forms were relaxed from many starts and joined by climbing-image elastic bands, in r²SCAN at 420 eV, in 64 sites with 2×2×2 k-points. The search then went on from its low forms and hops in 216 sites with one mean-value k-point. In all it took 44 relaxations and 10 bands in r²SCAN. r²SCAN's barrier is from single points on the deciding structures, at 520 eV with 2×2×2 k-points. HSE06's adds to each of those the change from r²SCAN to HSE06 in the 64-site cell, where both relaxed the forms and the bands. HSE06 had no search of its own. The barrier has no spin polarisation. Single points at 420 eV, with the searches' k-points, then tested the lowest form and the highest saddle against r²SCAN's triplet and, if that lay under 2.5 eV above, against a start with opposite spins. Warnings about magnetism can come from those. A charged cell has a uniform background, and no correction, which would nearly cancel in a barrier. There is no zero-point, thermal, spin–orbit or added dispersion term.", "known_errors": "Against measured barriers of interstitials, r²SCAN missed 13 in covalent semiconductors, mostly silicon, by 0.11 eV on average (at worst 0.75 too low); 5 of H, Li and He in TiO₂, SnO₂ and In₂O₃ by 0.42 eV on average (at worst 1.15 too low); and 10 loosely measured ones, most in nitrides, by 0.43 eV on average (at worst 1.15 too low). HSE06 did about as well. None was of a halogen or in HfO₂, ZrO₂ or Al₂O₃, and a measured barrier can include trapping or be along a harder direction. The search can miss a lower form or path. A second one, with other random starts and twice the effort, moved 3 of 97 barriers by over 0.1 eV. VASP, on the same structures, came within 0.02 eV of 18 r²SCAN barriers of closed-shell defects in hosts with a gap, on average, and 0.11 at worst.", "migration_barrier_eV": {"r2SCAN": 0.85, "HSE06": 0.87}, "r2SCAN_barrier_is_for_travel": "in all three dimensions", "directions": {"about": "These are r²SCAN's as relaxed, and those by extent count from form A. Directions and planes are in the conventional cell, and stand for their equivalents, which together may span more dimensions than one path does. All but the lowest had a lighter search, and so are upper bounds.", "r2SCAN_barriers_by_extent_of_travel_eV": {"in all three dimensions": 0.85}}, "path": {"about": "Structures and energies here are r²SCAN's as relaxed, before the final single points, and energies count from form A. A letter stands for all of a form's copies by symmetry, and a hop may be taken either way. Up to five of the lowest forms are listed, with those on the path. Other atoms than those named may lie well off their sites.", "forms": {"A": {"r2SCAN_energy_eV": 0.0, "is": "Mg between the sites. Nearest to the guest are 4 As at 2.54 Å and 6 Ga at 2.95 Å."}, "B": {"r2SCAN_energy_eV": 0.13, "is": "Mg between the sites. Nearest to the guest are 4 Ga at 2.67 Å and 6 As at 2.84 Å."}}, "hops": [{"hop": 1, "between": ["A", "B"], "largest_moves": "Mg by 2.5 Å", "r2SCAN_energies_along_it_eV": [0.0, 0.41, 0.85, 0.68, 0.28, 0.14], "is_the_highest": true}], "a_sequence_of_hops_that_repeats": [1, 1], "at_the_highest_saddle": "Nearest to the guest are 3 As at 2.49 Å and 3 Ga at 2.63 Å."}, "r2SCAN_as_relaxed_by_sites_in_the_supercell_eV": {"64": 0.85, "216": 0.85, "64, for the larger cell's form and saddle": 0.85}, "structures": {"about": "The cells are the host's r²SCAN ones. The atoms are those within 4.5 Å of the guest, in Å from it, as r²SCAN relaxed them. The saddle needn't lie beside the lowest form.", "space_group": "F-43m (216)", "conventional_cell_ang": [[5.667, 0.0, 0.0], [0.0, 5.667, 0.0], [0.0, 0.0, 5.667]], "supercell_ang": [[0.0, 0.0, 17.001], [17.001, 0.0, 0.0], [0.0, 17.001, 0.0]], "lowest_form": ["Mg 0.00 0.00 0.00", "As 1.47 1.47 1.47", "As -1.47 1.47 -1.47", "As 1.47 -1.47 -1.47", "As -1.47 -1.47 1.47", "Ga 0.00 0.00 2.95", "Ga 0.00 -2.95 0.00", "Ga -2.95 0.00 0.00", "Ga 2.95 0.00 0.00", "Ga 0.00 2.95 0.00", "Ga 0.00 0.00 -2.95"], "highest_saddle": ["Mg 0.00 0.00 0.00", "As -0.76 0.76 -2.24", "As 2.24 0.76 0.76", "As -0.76 -2.24 0.76", "Ga -2.37 -0.80 -0.80", "Ga 0.80 -0.80 2.37", "Ga 0.80 2.38 -0.80", "As 2.11 -2.11 -2.11", "Ga -2.12 2.12 2.12", "As -0.71 3.57 0.71", "As -3.57 0.70 0.71", "As -0.71 0.70 3.57", "Ga 0.72 -3.59 -0.72", "Ga 3.59 -0.72 -0.72", "Ga 0.72 -0.72 -3.59"]}, "warnings_in_any_run_including_those_set_aside": {"cutoff_below_recommended": "The cutoff of 420 eV is below the recommended 500 eV.", "neb_end_point": "The first end point is at least 0.122 eV higher than another geometry on the same side of the energy maximum, so the barrier from this end point is underestimated.", "lost_moment": "An atom or the cell lost its initial magnetic moment."}, "run_times": ["a first look at one charge, with several r²SCAN relaxations side by side, in our DFT code (65 atoms): 527 s on 16 vCPUs (AMD EPYC).", "a stretch of the search, which is many r²SCAN relaxations and elastic bands, in our DFT code, 2 runs (65 atoms): 410 to 3,347 s each on 16 vCPUs (AMD EPYC).", "r²SCAN single point, in our DFT code, 2 runs (65 atoms): 64 to 80 s each on 16 vCPUs (AMD EPYC).", "a stretch of the search, which is many r²SCAN relaxations and elastic bands, in our DFT code (217 atoms): 2,528 s on 32 vCPUs (AMD EPYC).", "r²SCAN single point, at the higher cutoff and on the finer mesh, in our DFT code, 3 runs (217 atoms): 596 to 616 s each on 16 vCPUs (AMD EPYC).", "relaxations in r²SCAN and then in HSE06, in our DFT code, 2 runs (65 atoms): 324 to 338 s each on 16 vCPUs (AMD EPYC).", "elastic bands in r²SCAN and then in HSE06, with their ends' relaxations, in our DFT code (65 atoms): 1,221 s on 16 vCPUs (AMD EPYC).", "HSE06 single point, in our DFT code (65 atoms): 305 s on 16 vCPUs (AMD EPYC).", "r²SCAN single points that test a closed shell against spin-polarised states, in our DFT code (217 atoms): 814 s on 32 vCPUs (AMD EPYC).", "r²SCAN and HSE06 single points that test a closed shell against spin-polarised states, in our DFT code, 2 runs (65 atoms): 1,296 to 2,027 s each on 16 vCPUs (AMD EPYC)."]}